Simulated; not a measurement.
{"material": "amorphous Sc₀.₉Sr₀.₁O₁.₄₅ on 4H-SiC", "family": "amorphous insulators on GaN and silicon carbide", "design": {"channel": "4H-SiC", "host": "Sc", "guest": "Sr", "share": 0.1, "nitrogen": 0}, "what": "one periodic stack of amorphous Sc₀.₉Sr₀.₁O₁.₄₅ and 4H-SiC(0001), with two interfaces", "formula": "Sc36Sr4C120H24O70Si120", "method": "Quenched from the melt with the learned potential PET-MAD, and partly relaxed in r²SCAN with the channel's inner planes held. The barriers use this stack's line-up, HSE06 edges for the channel, and dielectric-dependent PBE0 edges for the vibrating glass. The channel is two mirrored halves, whose backs are capped with hydrogen and face each other across a gap.", "check_against_measurements": {"summary": "Barriers for holes were compared with 18 photoemission values from three groups, mostly of simple oxides on GaN. A change of insulator within one group's values was 0.63 eV off, against 1.03 eV for predicting no change, but among the metal oxides alone it was hardly better than predicting no change. Barriers for electrons failed the same check (1.6 eV off, no better than no change), and oxynitrides, the interface's own dipole and the other properties are unchecked.", "properties": {"barrier for holes": {"bar": "missed, with an error in a change of 0.63 eV, where 0.5 was allowed and predicting no change gives 1.03", "least_change_taken_as_resolved": "0.65 eV"}}, "failed": {"barrier for electrons": "an error in a change of 1.63 eV, against a bar of 0.50 and 1.60 for predicting no change"}}, "known_limit": "Against 12 measured cases on GaN and SiC, ten of this method's conduction edges were within about 0.8 eV, as often high as low. MgO's was about 3 eV too low, and that of an oxide of Al and Ti 1.5 eV too high. So a change in the barrier for electrons between insulators was no better than predicting none.", "caveats": ["By our own rule, a cell is partly crystallised if its cations' strongest Bragg peak is over half a perfect crystal's. Glassy ones have 0.15 to 0.4 of it, and some lie between.", "The hybrid's gaps of these glasses can miss those of real films by about 2 eV either way. Silica's is 9.9 eV against a measured 8.9 (Afanas'ev and Stesmans, 2000), and MgO's barriers on GaN are 2.3 eV for holes and 0.1 for electrons, against a measured 1.2 and 2.8 (Supardan and colleagues, 2019)."], "quench_ps": 13.8, "partly_crystallised": false, "strongest_bragg_peak_of_the_cations": 0.209, "barriers_ev": {"electrons": 0.414, "holes": 2.361}, "r2scan_gap_at_one_k_point_ev": 2.478, "largest_force_left_ev_angstrom": 0.042, "structure_from_learned_potential": {"lattice_angstrom": [[9.228, 5.328, 0.0], [-9.228, 5.328, 0.0], [0.0, 0.0, 46.174]], "sites_fractional": [["Si", 0.0017, 0.5002, 0.5933], ["Si", 0.1679, 0.8346, 0.593], ["Si", 0.0015, 0.9993, 0.5932], ["Si", 0.1662, 0.331, 0.5935], ["Si", 0.3344, 0.6669, 0.594], ["Si", 0.3391, 0.1729, 0.5957], ["Si", 0.5029, 0.5051, 0.5939], ["Si", 0.6683, 0.834, 0.5936], ["Si", 0.5016, 0.0015, 0.5936], ["Si", 0.6698, 0.3352, 0.594], ["Si", 0.8358, 0.6689, 0.593], ["Si", 0.8328, 0.1676, 0.5932], ["C", 0.1684, 0.667, 0.5801], ["C", 0.3351, 0.0028, 0.5808], ["C", 0.1691, 0.1666, 0.5803], ["C", 0.3333, 0.5005, 0.5803], ["C", 0.5009, 0.8332, 0.5803], ["C", 0.504, 0.3376, 0.5806], ["C", 0.6697, 0.6697, 0.5797], ["C", 0.8341, 0.001, 0.5802], ["C", 0.6668, 0.1676, 0.5797], ["C", 0.8359, 0.5016, 0.58], ["C", 0.0019, 0.8337, 0.5792], ["C", 0.0002, 0.3336, 0.5799], ["Si", 0.1669, 0.6665, 0.539], ["Si", 0.3336, 0.0009, 0.5395], ["Si", 0.1674, 0.1666, 0.5394], ["Si", 0.3333, 0.5001, 0.5392], ["Si", 0.5, 0.8331, 0.5392], ["Si", 0.5005, 0.3339, 0.5395], ["Si", 0.6671, 0.6672, 0.539], ["Si", 0.8333, 0.0001, 0.5391], ["Si", 0.6664, 0.1668, 0.539], ["Si", 0.8336, 0.5002, 0.539], ["Si", 0.0004, 0.8334, 0.5387], ["Si", 0.9999, 0.3333, 0.539], ["C", 0.1667, 0.5, 0.5255], ["C", 0.3333, 0.8333, 0.5255], ["C", 0.1667, 1.0, 0.5255], ["C", 0.3333, 0.3333, 0.5255], ["C", 0.5, 0.6667, 0.5255], ["C", 0.5, 0.1667, 0.5255], ["C", 0.6667, 0.5, 0.5255], ["C", 0.8333, 0.8333, 0.5255], ["C", 0.6667, 1.0, 0.5255], ["C", 0.8333, 0.3333, 0.5255], ["C", 0.0, 0.6667, 0.5255], ["C", 0.0, 0.1667, 0.5255], ["Si", 0.1667, 0.5, 0.4844], ["Si", 0.3333, 0.8333, 0.4844], ["Si", 0.1667, 1.0, 0.4844], ["Si", 0.3333, 0.3333, 0.4844], ["Si", 0.5, 0.6667, 0.4844], ["Si", 0.5, 0.1667, 0.4844], ["Si", 0.6667, 0.5, 0.4844], ["Si", 0.8333, 0.8333, 0.4844], ["Si", 0.6667, 1.0, 0.4844], ["Si", 0.8333, 0.3333, 0.4844], ["Si", 0.0, 0.6667, 0.4844], ["Si", 0.0, 0.1667, 0.4844], ["C", 0.1667, 0.6667, 0.4708], ["C", 0.3333, 0.0, 0.4708], ["C", 0.1667, 0.1667, 0.4708], ["C", 0.3333, 0.5, 0.4708], ["C", 0.5, 0.8333, 0.4708], ["C", 0.5, 0.3333, 0.4708], ["C", 0.6667, 0.6667, 0.4708], ["C", 0.8333, 0.0, 0.4708], ["C", 0.6667, 0.1667, 0.4708], ["C", 0.8333, 0.5, 0.4708], ["C", 0.0, 0.8333, 0.4708], ["C", 0.0, 0.3333, 0.4708], ["Si", 0.1667, 0.6667, 0.4299], ["Si", 0.3333, 0.0, 0.4299], ["Si", 0.1667, 0.1667, 0.4299], ["Si", 0.3333, 0.5, 0.4299], ["Si", 0.5, 0.8333, 0.4299], ["Si", 0.5, 0.3333, 0.4299], ["Si", 0.6667, 0.6667, 0.4299], ["Si", 0.8333, 0.0, 0.4299], ["Si", 0.6667, 0.1667, 0.4299], ["Si", 0.8333, 0.5, 0.4299], ["Si", 0.0, 0.8333, 0.4299], ["Si", 0.0, 0.3333, 0.4299], ["C", 1.0, 0.5, 0.4164], ["C", 0.1667, 0.8333, 0.4164], ["C", 0.0, 0.0, 0.4164], ["C", 0.1667, 0.3333, 0.4164], ["C", 0.3333, 0.6667, 0.4164], ["C", 0.3333, 0.1667, 0.4164], ["C", 0.5, 0.5, 0.4164], ["C", 0.6667, 0.8333, 0.4164], ["C", 0.5, 1.0, 0.4164], ["C", 0.6667, 0.3333, 0.4164], ["C", 0.8333, 0.6667, 0.4164], ["C", 0.8333, 0.1667, 0.4164], ["Si", 1.0, 0.5, 0.3754], ["Si", 0.1667, 0.8333, 0.3754], ["Si", 0.0, 0.0, 0.3754], ["Si", 0.1667, 0.3333, 0.3754], ["Si", 0.3333, 0.6667, 0.3754], ["Si", 0.3333, 0.1667, 0.3754], ["Si", 0.5, 0.5, 0.3754], ["Si", 0.6667, 0.8333, 0.3754], ["Si", 0.5, 1.0, 0.3754], ["Si", 0.6667, 0.3333, 0.3754], ["Si", 0.8333, 0.6667, 0.3754], ["Si", 0.8333, 0.1667, 0.3754], ["C", 0.1667, 0.6667, 0.3617], ["C", 0.3333, 0.0, 0.3617], ["C", 0.1667, 0.1667, 0.3617], ["C", 0.3333, 0.5, 0.3617], ["C", 0.5, 0.8333, 0.3617], ["C", 0.5, 0.3333, 0.3617], ["C", 0.6667, 0.6667, 0.3617], ["C", 0.8333, 0.0, 0.3617], ["C", 0.6667, 0.1667, 0.3617], ["C", 0.8333, 0.5, 0.3617], ["C", 0.0, 0.8333, 0.3617], ["C", 0.0, 0.3333, 0.3617], ["H", 0.1667, 0.6667, 0.3385], ["H", 0.3333, 0.0, 0.3385], ["H", 0.1667, 0.1667, 0.3385], ["H", 0.3333, 0.5, 0.3385], ["H", 0.5, 0.8333, 0.3385], ["H", 0.5, 0.3333, 0.3385], ["H", 0.6667, 0.6667, 0.3385], ["H", 0.8333, 0.0, 0.3385], ["H", 0.6667, 0.1667, 0.3385], ["H", 0.8333, 0.5, 0.3385], ["H", 0.0, 0.8333, 0.3385], ["H", 0.0, 0.3333, 0.3385], ["Si", 0.9938, 0.4989, 0.9996], ["Si", 0.1657, 0.8362, 0.9995], ["Si", 0.0008, 0.0023, 0.9998], ["Si", 0.1615, 0.3323, 0.9999], ["Si", 0.3334, 0.6676, 0.9995], ["Si", 0.3331, 0.1718, 0.9993], ["Si", 0.4976, 0.5009, 0.0002], ["Si", 0.6656, 0.8374, 0.9997], ["Si", 0.499, 0.0053, 0.9992], ["Si", 0.6651, 0.3372, 0.0008], ["Si", 0.834, 0.6732, 0.9998], ["Si", 0.8295, 0.1652, 0.9996], ["C", 0.1644, 0.6673, 0.0127], ["C", 0.332, 0.0031, 0.0127], ["C", 0.1661, 0.1685, 0.0136], ["C", 0.3302, 0.4996, 0.0135], ["C", 0.4988, 0.8371, 0.0131], ["C", 0.4985, 0.3354, 0.0141], ["C", 0.6651, 0.6694, 0.0131], ["C", 0.8333, 0.0011, 0.0136], ["C", 0.6657, 0.1693, 0.0136], ["C", 0.8316, 0.5042, 0.0137], ["C", 0.0007, 0.8364, 0.0137], ["C", 0.9958, 0.3334, 0.0132], ["Si", 0.1663, 0.6667, 0.0541], ["Si", 0.3331, 0.0005, 0.0541], ["Si", 0.1667, 0.167, 0.0544], ["Si", 0.3326, 0.4998, 0.0543], ["Si", 0.4998, 0.8341, 0.0542], ["Si", 0.4995, 0.3336, 0.0547], ["Si", 0.6664, 0.6672, 0.0543], ["Si", 0.8334, 0.0002, 0.0544], ["Si", 0.6665, 0.1669, 0.0544], ["Si", 0.8332, 0.5009, 0.0545], ["Si", 0.0002, 0.8339, 0.0545], ["Si", 0.9992, 0.3333, 0.0543], ["C", 0.1667, 0.5, 0.068], ["C", 0.3333, 0.8333, 0.068], ["C", 0.1667, 1.0, 0.068], ["C", 0.3333, 0.3333, 0.068], ["C", 0.5, 0.6667, 0.068], ["C", 0.5, 0.1667, 0.068], ["C", 0.6667, 0.5, 0.068], ["C", 0.8333, 0.8333, 0.068], ["C", 0.6667, 1.0, 0.068], ["C", 0.8333, 0.3333, 0.068], ["C", 0.0, 0.6667, 0.068], ["C", 0.0, 0.1667, 0.068], ["Si", 0.1667, 0.5, 0.1091], ["Si", 0.3333, 0.8333, 0.1091], ["Si", 0.1667, 1.0, 0.1091], ["Si", 0.3333, 0.3333, 0.1091], ["Si", 0.5, 0.6667, 0.1091], ["Si", 0.5, 0.1667, 0.1091], ["Si", 0.6667, 0.5, 0.1091], ["Si", 0.8333, 0.8333, 0.1091], ["Si", 0.6667, 1.0, 0.1091], ["Si", 0.8333, 0.3333, 0.1091], ["Si", 0.0, 0.6667, 0.1091], ["Si", 0.0, 0.1667, 0.1091], ["C", 0.1667, 0.6667, 0.1227], ["C", 0.3333, 0.0, 0.1227], ["C", 0.1667, 0.1667, 0.1227], ["C", 0.3333, 0.5, 0.1227], ["C", 0.5, 0.8333, 0.1227], ["C", 0.5, 0.3333, 0.1227], ["C", 0.6667, 0.6667, 0.1227], ["C", 0.8333, 0.0, 0.1227], ["C", 0.6667, 0.1667, 0.1227], ["C", 0.8333, 0.5, 0.1227], ["C", 0.0, 0.8333, 0.1227], ["C", 0.0, 0.3333, 0.1227], ["Si", 0.1667, 0.6667, 0.1636], ["Si", 0.3333, 0.0, 0.1636], ["Si", 0.1667, 0.1667, 0.1636], ["Si", 0.3333, 0.5, 0.1636], ["Si", 0.5, 0.8333, 0.1636], ["Si", 0.5, 0.3333, 0.1636], ["Si", 0.6667, 0.6667, 0.1636], ["Si", 0.8333, 0.0, 0.1636], ["Si", 0.6667, 0.1667, 0.1636], ["Si", 0.8333, 0.5, 0.1636], ["Si", 0.0, 0.8333, 0.1636], ["Si", 0.0, 0.3333, 0.1636], ["C", 1.0, 0.5, 0.1771], ["C", 0.1667, 0.8333, 0.1771], ["C", 0.0, 0.0, 0.1771], ["C", 0.1667, 0.3333, 0.1771], ["C", 0.3333, 0.6667, 0.1771], ["C", 0.3333, 0.1667, 0.1771], ["C", 0.5, 0.5, 0.1771], ["C", 0.6667, 0.8333, 0.1771], ["C", 0.5, 1.0, 0.1771], ["C", 0.6667, 0.3333, 0.1771], ["C", 0.8333, 0.6667, 0.1771], ["C", 0.8333, 0.1667, 0.1771], ["Si", 1.0, 0.5, 0.2181], ["Si", 0.1667, 0.8333, 0.2181], ["Si", 0.0, 0.0, 0.2181], ["Si", 0.1667, 0.3333, 0.2181], ["Si", 0.3333, 0.6667, 0.2181], ["Si", 0.3333, 0.1667, 0.2181], ["Si", 0.5, 0.5, 0.2181], ["Si", 0.6667, 0.8333, 0.2181], ["Si", 0.5, 1.0, 0.2181], ["Si", 0.6667, 0.3333, 0.2181], ["Si", 0.8333, 0.6667, 0.2181], ["Si", 0.8333, 0.1667, 0.2181], ["C", 0.1667, 0.6667, 0.2318], ["C", 0.3333, 0.0, 0.2318], ["C", 0.1667, 0.1667, 0.2318], ["C", 0.3333, 0.5, 0.2318], ["C", 0.5, 0.8333, 0.2318], ["C", 0.5, 0.3333, 0.2318], ["C", 0.6667, 0.6667, 0.2318], ["C", 0.8333, 0.0, 0.2318], ["C", 0.6667, 0.1667, 0.2318], ["C", 0.8333, 0.5, 0.2318], ["C", 0.0, 0.8333, 0.2318], ["C", 0.0, 0.3333, 0.2318], ["H", 0.1667, 0.6667, 0.2549], ["H", 0.3333, 0.0, 0.2549], ["H", 0.1667, 0.1667, 0.2549], ["H", 0.3333, 0.5, 0.2549], ["H", 0.5, 0.8333, 0.2549], ["H", 0.5, 0.3333, 0.2549], ["H", 0.6667, 0.6667, 0.2549], ["H", 0.8333, 0.0, 0.2549], ["H", 0.6667, 0.1667, 0.2549], ["H", 0.8333, 0.5, 0.2549], ["H", 0.0, 0.8333, 0.2549], ["H", 0.0, 0.3333, 0.2549], ["O", 0.3329, 0.668, 0.6305], ["Sc", 0.009, 0.3101, 0.8486], ["O", 0.5034, 0.9928, 0.6291], ["Sc", 0.144, 0.1662, 0.8052], ["O", 0.1748, 0.4926, 0.8602], ["Sc", 0.5023, 0.6636, 0.661], ["O", 0.8739, 0.3937, 0.8534], ["O", 0.3626, 0.9075, 0.7363], ["O", 0.5069, 0.0248, 0.9636], ["O", 0.9927, 0.6591, 0.918], ["O", 0.9995, 0.665, 0.7349], ["O", 0.1639, 0.6783, 0.6815], ["Sc", 0.8321, 0.001, 0.8211], ["O", 0.7101, 0.5024, 0.7405], ["O", 0.9949, 0.9864, 0.6282], ["O", 0.9141, 0.6221, 0.7983], ["Sc", 0.3629, 0.6198, 0.8787], ["Sc", 0.6769, 0.0047, 0.6566], ["O", 0.974, 0.1033, 0.8581], ["O", 0.6889, 0.1624, 0.6854], ["O", 0.3317, 0.666, 0.9644], ["Sr", 0.8703, 0.1418, 0.7194], ["O", 0.5953, 0.3228, 0.8539], ["O", 0.9455, 0.9628, 0.9094], ["O", 0.9397, 0.3753, 0.7408], ["Sc", 0.7891, 0.9497, 0.8829], ["O", 0.6171, 0.8533, 0.8057], ["O", 0.6753, 0.6671, 0.6809], ["Sc", 0.4379, 0.2339, 0.8242], ["O", 0.772, 0.8238, 0.8469], ["O", 0.0092, 0.3523, 0.6818], ["O", 0.499, 0.8515, 0.6779], ["O", 0.6849, 0.3393, 0.6293], ["Sr", 0.5529, 0.3941, 0.6636], ["Sc", 0.1812, 0.4794, 0.6557], ["Sr", 0.1627, 0.1424, 0.6617], ["O", 0.3443, 0.1885, 0.9638], ["O", 0.1474, 0.3158, 0.9645], ["Sc", 0.5188, 0.9444, 0.8261], ["O", 0.3779, 0.8179, 0.8555], ["Sc", 0.8413, 0.8405, 0.6565], ["Sc", 0.6452, 0.9975, 0.9364], ["O", 0.8452, 0.6778, 0.6286], ["O", 0.9811, 0.97, 0.799], ["O", 0.404, 0.2634, 0.9083], ["O", 0.0036, 0.4992, 0.6297], ["Sc", 0.7588, 0.45, 0.8224], ["O", 0.0057, 0.2373, 0.8088], ["Sc", 0.5101, 0.2018, 0.9367], ["Sc", 0.1626, 0.6597, 0.944], ["Sc", 0.349, 0.9073, 0.8915], ["O", 0.8427, 0.0015, 0.6778], ["O", 0.664, 0.3444, 0.9654], ["Sc", 0.8702, 0.4866, 0.7625], ["O", 0.4915, 0.1961, 0.7377], ["O", 0.5108, 0.5268, 0.6287], ["O", 0.6029, 0.8335, 0.9072], ["Sc", 0.3354, 0.8532, 0.6556], ["O", 0.8526, 0.5001, 0.6814], ["O", 0.7029, 0.0698, 0.8481], ["O", 0.0058, 0.0026, 0.9642], ["O", 0.8413, 0.687, 0.9642], ["Sc", 0.3518, 0.0441, 0.7658], ["O", 0.9825, 0.4988, 0.964], ["O", 0.6985, 0.6021, 0.913], ["O", 0.3178, 0.9965, 0.6843], ["O", 0.6698, 0.8346, 0.6301], ["Sc", 0.169, 0.848, 0.715], ["O", 0.7002, 0.3311, 0.7873], ["Sc", 0.5552, 0.3707, 0.7659], ["O", 0.1798, 0.9368, 0.8939], ["O", 0.265, 0.7071, 0.906], ["Sc", 0.493, 0.0568, 0.7081], ["Sc", 0.5501, 0.4448, 0.8877], ["O", 0.2529, 0.1815, 0.8423], ["Sc", 0.143, 0.1038, 0.8823], ["O", 0.8224, 0.1693, 0.6288], ["Sc", 0.3149, 0.346, 0.9371], ["Sc", 0.807, 0.5139, 0.9372], ["Sc", 0.979, 0.148, 0.9366], ["Sc", 0.8311, 0.3264, 0.6562], ["O", 0.1658, 0.8227, 0.6287], ["O", 0.5914, 0.4856, 0.8064], ["O", 0.6609, 0.844, 0.9641], ["Sc", 0.9652, 0.817, 0.7714], ["O", 0.6901, 0.3519, 0.9094], ["O", 0.8216, 0.1484, 0.9641], ["O", 0.1579, 0.3255, 0.6287], ["O", 0.413, 0.5228, 0.9111], ["O", 0.9871, 0.8143, 0.6838], ["Sr", 0.0631, 0.6456, 0.8687], ["Sc", 0.609, 0.6712, 0.8243], ["Sc", 0.7061, 0.2263, 0.8799], ["O", 0.3507, 0.1887, 0.6306], ["O", 0.3417, 0.4834, 0.6768], ["Sc", 0.8108, 0.6767, 0.7136], ["O", 0.1503, 0.9531, 0.7511], ["O", 0.8351, 0.8167, 0.743], ["Sc", 0.0111, 0.8484, 0.9342], ["O", 0.5313, 0.067, 0.9068], ["O", 0.1609, 0.8333, 0.9634], ["O", 0.4939, 0.5623, 0.857], ["O", 0.8116, 0.1308, 0.9069], ["Sc", 0.0107, 0.5074, 0.7075], ["O", 0.4909, 0.4998, 0.9648], ["Sc", 0.9963, 0.6709, 0.6544], ["O", 0.1432, 0.2475, 0.9094], ["O", 0.3419, 0.2318, 0.7844], ["O", 0.425, 0.0487, 0.8078], ["Sc", 0.5845, 0.6711, 0.935]]}, "structure_after_r2scan": {"lattice_angstrom": [[9.228, 5.328, 0.0], [-9.228, 5.328, 0.0], [0.0, 0.0, 46.174]], "sites_fractional": [["Si", 0.0012, 0.4988, 0.5929], ["Si", 0.1679, 0.8334, 0.5929], ["Si", 0.0006, 0.9975, 0.5931], ["Si", 0.1662, 0.3314, 0.5927], ["Si", 0.3353, 0.6665, 0.5936], ["Si", 0.3362, 0.1705, 0.5959], ["Si", 0.5027, 0.5035, 0.5939], ["Si", 0.6686, 0.8325, 0.5936], ["Si", 0.5023, 0.0009, 0.5934], ["Si", 0.6695, 0.3339, 0.594], ["Si", 0.836, 0.6675, 0.5929], ["Si", 0.8333, 0.1669, 0.593], ["C", 0.1685, 0.6661, 0.5801], ["C", 0.3352, 0.002, 0.581], ["C", 0.1679, 0.1655, 0.5803], ["C", 0.3341, 0.5001, 0.5801], ["C", 0.5017, 0.8328, 0.5803], ["C", 0.5028, 0.3355, 0.581], ["C", 0.6696, 0.6682, 0.5799], ["C", 0.8338, 0.9999, 0.5802], ["C", 0.6671, 0.167, 0.5798], ["C", 0.8354, 0.5004, 0.5801], ["C", 0.0021, 0.8328, 0.5793], ["C", 0.9999, 0.3328, 0.5796], ["Si", 0.1669, 0.6663, 0.539], ["Si", 0.3336, 0.0008, 0.5395], ["Si", 0.1671, 0.1663, 0.5393], ["Si", 0.3335, 0.5001, 0.5391], ["Si", 0.5003, 0.8329, 0.5391], ["Si", 0.5003, 0.3335, 0.5397], ["Si", 0.6672, 0.667, 0.539], ["Si", 0.8332, 0.9999, 0.5391], ["Si", 0.6664, 0.1667, 0.539], ["Si", 0.8335, 0.4999, 0.539], ["Si", 0.0005, 0.8332, 0.5388], ["Si", 0.9996, 0.3331, 0.5388], ["C", 0.1667, 0.5, 0.5255], ["C", 0.3333, 0.8333, 0.5255], ["C", 0.1667, 1.0, 0.5255], ["C", 0.3333, 0.3333, 0.5255], ["C", 0.5, 0.6667, 0.5255], ["C", 0.5, 0.1667, 0.5255], ["C", 0.6667, 0.5, 0.5255], ["C", 0.8333, 0.8333, 0.5255], ["C", 0.6667, 1.0, 0.5255], ["C", 0.8333, 0.3333, 0.5255], ["C", 0.0, 0.6667, 0.5255], ["C", 0.0, 0.1667, 0.5255], ["Si", 0.1667, 0.5, 0.4844], ["Si", 0.3333, 0.8333, 0.4844], ["Si", 0.1667, 1.0, 0.4844], ["Si", 0.3333, 0.3333, 0.4844], ["Si", 0.5, 0.6667, 0.4844], ["Si", 0.5, 0.1667, 0.4844], ["Si", 0.6667, 0.5, 0.4844], ["Si", 0.8333, 0.8333, 0.4844], ["Si", 0.6667, 1.0, 0.4844], ["Si", 0.8333, 0.3333, 0.4844], ["Si", 0.0, 0.6667, 0.4844], ["Si", 0.0, 0.1667, 0.4844], ["C", 0.1667, 0.6667, 0.4708], ["C", 0.3333, 0.0, 0.4708], ["C", 0.1667, 0.1667, 0.4708], ["C", 0.3333, 0.5, 0.4708], ["C", 0.5, 0.8333, 0.4708], ["C", 0.5, 0.3333, 0.4708], ["C", 0.6667, 0.6667, 0.4708], ["C", 0.8333, 0.0, 0.4708], ["C", 0.6667, 0.1667, 0.4708], ["C", 0.8333, 0.5, 0.4708], ["C", 0.0, 0.8333, 0.4708], ["C", 0.0, 0.3333, 0.4708], ["Si", 0.1667, 0.6667, 0.4299], ["Si", 0.3333, 0.0, 0.4299], ["Si", 0.1667, 0.1667, 0.4299], ["Si", 0.3333, 0.5, 0.4299], ["Si", 0.5, 0.8333, 0.4299], ["Si", 0.5, 0.3333, 0.4299], ["Si", 0.6667, 0.6667, 0.4299], ["Si", 0.8333, 0.0, 0.4299], ["Si", 0.6667, 0.1667, 0.4299], ["Si", 0.8333, 0.5, 0.4299], ["Si", 0.0, 0.8333, 0.4299], ["Si", 0.0, 0.3333, 0.4299], ["C", 1.0, 0.5, 0.4164], ["C", 0.1667, 0.8333, 0.4164], ["C", 0.0, 0.0, 0.4164], ["C", 0.1667, 0.3333, 0.4164], ["C", 0.3333, 0.6667, 0.4164], ["C", 0.3333, 0.1667, 0.4164], ["C", 0.5, 0.5, 0.4164], ["C", 0.6667, 0.8333, 0.4164], ["C", 0.5, 1.0, 0.4164], ["C", 0.6667, 0.3333, 0.4164], ["C", 0.8333, 0.6667, 0.4164], ["C", 0.8333, 0.1667, 0.4164], ["Si", 1.0, 0.5, 0.3754], ["Si", 0.1667, 0.8333, 0.3754], ["Si", 0.0, 0.0, 0.3754], ["Si", 0.1667, 0.3333, 0.3754], ["Si", 0.3333, 0.6667, 0.3754], ["Si", 0.3333, 0.1667, 0.3754], ["Si", 0.5, 0.5, 0.3754], ["Si", 0.6667, 0.8333, 0.3754], ["Si", 0.5, 1.0, 0.3754], ["Si", 0.6667, 0.3333, 0.3754], ["Si", 0.8333, 0.6667, 0.3754], ["Si", 0.8333, 0.1667, 0.3754], ["C", 0.1667, 0.6667, 0.3617], ["C", 0.3333, 0.0, 0.3617], ["C", 0.1667, 0.1667, 0.3617], ["C", 0.3333, 0.5, 0.3617], ["C", 0.5, 0.8333, 0.3617], ["C", 0.5, 0.3333, 0.3617], ["C", 0.6667, 0.6667, 0.3617], ["C", 0.8333, 0.0, 0.3617], ["C", 0.6667, 0.1667, 0.3617], ["C", 0.8333, 0.5, 0.3617], ["C", 0.0, 0.8333, 0.3617], ["C", 0.0, 0.3333, 0.3617], ["H", 0.1667, 0.6667, 0.3385], ["H", 0.3333, 0.0, 0.3385], ["H", 0.1667, 0.1667, 0.3385], ["H", 0.3333, 0.5, 0.3385], ["H", 0.5, 0.8333, 0.3385], ["H", 0.5, 0.3333, 0.3385], ["H", 0.6667, 0.6667, 0.3385], ["H", 0.8333, 0.0, 0.3385], ["H", 0.6667, 0.1667, 0.3385], ["H", 0.8333, 0.5, 0.3385], ["H", 0.0, 0.8333, 0.3385], ["H", 0.0, 0.3333, 0.3385], ["Si", 0.9952, 0.4972, 0.9997], ["Si", 0.1656, 0.8336, 0.9998], ["Si", 0.9996, 0.9997, 0.0005], ["Si", 0.162, 0.3299, 0.9995], ["Si", 0.3331, 0.6655, 0.9996], ["Si", 0.3337, 0.1685, 0.9994], ["Si", 0.4965, 0.4976, 0.0004], ["Si", 0.665, 0.8336, 0.0001], ["Si", 0.4996, 0.0019, 0.9994], ["Si", 0.6648, 0.334, 0.001], ["Si", 0.8315, 0.668, 0.0006], ["Si", 0.83, 0.1626, 0.9994], ["C", 0.1646, 0.6655, 0.0129], ["C", 0.3322, 0.0003, 0.0127], ["C", 0.1663, 0.1662, 0.0134], ["C", 0.3296, 0.4976, 0.0133], ["C", 0.4987, 0.8343, 0.0132], ["C", 0.4985, 0.333, 0.0142], ["C", 0.6641, 0.6662, 0.0134], ["C", 0.8325, 0.9987, 0.0137], ["C", 0.6661, 0.1669, 0.0134], ["C", 0.8317, 0.5009, 0.0137], ["C", 0.9995, 0.8333, 0.0137], ["C", 0.9964, 0.3313, 0.0128], ["Si", 0.1662, 0.6663, 0.0541], ["Si", 0.3332, 0.0, 0.0541], ["Si", 0.1669, 0.1667, 0.0543], ["Si", 0.3323, 0.4992, 0.0543], ["Si", 0.4997, 0.8337, 0.0542], ["Si", 0.4994, 0.3331, 0.0547], ["Si", 0.6661, 0.6665, 0.0544], ["Si", 0.8331, 0.9998, 0.0545], ["Si", 0.6667, 0.1665, 0.0544], ["Si", 0.8331, 0.5002, 0.0546], ["Si", 0.0, 0.8333, 0.0546], ["Si", 0.9993, 0.3328, 0.0541], ["C", 0.1667, 0.5, 0.068], ["C", 0.3333, 0.8333, 0.068], ["C", 0.1667, 1.0, 0.068], ["C", 0.3333, 0.3333, 0.068], ["C", 0.5, 0.6667, 0.068], ["C", 0.5, 0.1667, 0.068], ["C", 0.6667, 0.5, 0.068], ["C", 0.8333, 0.8333, 0.068], ["C", 0.6667, 1.0, 0.068], ["C", 0.8333, 0.3333, 0.068], ["C", 0.0, 0.6667, 0.068], ["C", 0.0, 0.1667, 0.068], ["Si", 0.1667, 0.5, 0.1091], ["Si", 0.3333, 0.8333, 0.1091], ["Si", 0.1667, 1.0, 0.1091], ["Si", 0.3333, 0.3333, 0.1091], ["Si", 0.5, 0.6667, 0.1091], ["Si", 0.5, 0.1667, 0.1091], ["Si", 0.6667, 0.5, 0.1091], ["Si", 0.8333, 0.8333, 0.1091], ["Si", 0.6667, 1.0, 0.1091], ["Si", 0.8333, 0.3333, 0.1091], ["Si", 0.0, 0.6667, 0.1091], ["Si", 0.0, 0.1667, 0.1091], ["C", 0.1667, 0.6667, 0.1227], ["C", 0.3333, 0.0, 0.1227], ["C", 0.1667, 0.1667, 0.1227], ["C", 0.3333, 0.5, 0.1227], ["C", 0.5, 0.8333, 0.1227], ["C", 0.5, 0.3333, 0.1227], ["C", 0.6667, 0.6667, 0.1227], ["C", 0.8333, 0.0, 0.1227], ["C", 0.6667, 0.1667, 0.1227], ["C", 0.8333, 0.5, 0.1227], ["C", 0.0, 0.8333, 0.1227], ["C", 0.0, 0.3333, 0.1227], ["Si", 0.1667, 0.6667, 0.1636], ["Si", 0.3333, 0.0, 0.1636], ["Si", 0.1667, 0.1667, 0.1636], ["Si", 0.3333, 0.5, 0.1636], ["Si", 0.5, 0.8333, 0.1636], ["Si", 0.5, 0.3333, 0.1636], ["Si", 0.6667, 0.6667, 0.1636], ["Si", 0.8333, 0.0, 0.1636], ["Si", 0.6667, 0.1667, 0.1636], ["Si", 0.8333, 0.5, 0.1636], ["Si", 0.0, 0.8333, 0.1636], ["Si", 0.0, 0.3333, 0.1636], ["C", 1.0, 0.5, 0.1771], ["C", 0.1667, 0.8333, 0.1771], ["C", 0.0, 0.0, 0.1771], ["C", 0.1667, 0.3333, 0.1771], ["C", 0.3333, 0.6667, 0.1771], ["C", 0.3333, 0.1667, 0.1771], ["C", 0.5, 0.5, 0.1771], ["C", 0.6667, 0.8333, 0.1771], ["C", 0.5, 1.0, 0.1771], ["C", 0.6667, 0.3333, 0.1771], ["C", 0.8333, 0.6667, 0.1771], ["C", 0.8333, 0.1667, 0.1771], ["Si", 1.0, 0.5, 0.2181], ["Si", 0.1667, 0.8333, 0.2181], ["Si", 0.0, 0.0, 0.2181], ["Si", 0.1667, 0.3333, 0.2181], ["Si", 0.3333, 0.6667, 0.2181], ["Si", 0.3333, 0.1667, 0.2181], ["Si", 0.5, 0.5, 0.2181], ["Si", 0.6667, 0.8333, 0.2181], ["Si", 0.5, 1.0, 0.2181], ["Si", 0.6667, 0.3333, 0.2181], ["Si", 0.8333, 0.6667, 0.2181], ["Si", 0.8333, 0.1667, 0.2181], ["C", 0.1667, 0.6667, 0.2318], ["C", 0.3333, 0.0, 0.2318], ["C", 0.1667, 0.1667, 0.2318], ["C", 0.3333, 0.5, 0.2318], ["C", 0.5, 0.8333, 0.2318], ["C", 0.5, 0.3333, 0.2318], ["C", 0.6667, 0.6667, 0.2318], ["C", 0.8333, 0.0, 0.2318], ["C", 0.6667, 0.1667, 0.2318], ["C", 0.8333, 0.5, 0.2318], ["C", 0.0, 0.8333, 0.2318], ["C", 0.0, 0.3333, 0.2318], ["H", 0.1667, 0.6667, 0.2549], ["H", 0.3333, 0.0, 0.2549], ["H", 0.1667, 0.1667, 0.2549], ["H", 0.3333, 0.5, 0.2549], ["H", 0.5, 0.8333, 0.2549], ["H", 0.5, 0.3333, 0.2549], ["H", 0.6667, 0.6667, 0.2549], ["H", 0.8333, 0.0, 0.2549], ["H", 0.6667, 0.1667, 0.2549], ["H", 0.8333, 0.5, 0.2549], ["H", 0.0, 0.8333, 0.2549], ["H", 0.0, 0.3333, 0.2549], ["O", 0.3363, 0.6689, 0.6303], ["Sc", 0.0192, 0.2938, 0.8482], ["O", 0.5066, 0.9923, 0.629], ["Sc", 0.153, 0.1504, 0.8025], ["O", 0.1807, 0.4791, 0.8595], ["Sc", 0.505, 0.6579, 0.661], ["O", 0.8823, 0.3752, 0.8533], ["O", 0.352, 0.8776, 0.7365], ["O", 0.5089, 0.0173, 0.9636], ["O", 0.997, 0.6588, 0.9182], ["O", 0.0053, 0.6576, 0.7352], ["O", 0.1681, 0.6719, 0.68], ["Sc", 0.8449, 0.9815, 0.8218], ["O", 0.7169, 0.4803, 0.7404], ["O", 0.9919, 0.9822, 0.6282], ["O", 0.9209, 0.6058, 0.7986], ["Sc", 0.3684, 0.6047, 0.8779], ["Sc", 0.6818, 0.0031, 0.6559], ["O", 0.9775, 0.085, 0.8586], ["O", 0.6923, 0.1565, 0.6852], ["O", 0.3311, 0.6649, 0.9644], ["Sr", 0.876, 0.1459, 0.7185], ["O", 0.6019, 0.3032, 0.8543], ["O", 0.9574, 0.9483, 0.909], ["O", 0.9653, 0.3765, 0.7408], ["Sc", 0.7952, 0.9332, 0.8833], ["O", 0.633, 0.8353, 0.8054], ["O", 0.6753, 0.6586, 0.681], ["Sc", 0.4432, 0.2199, 0.8247], ["O", 0.7808, 0.8023, 0.8478], ["O", 0.0121, 0.3478, 0.681], ["O", 0.5028, 0.853, 0.6787], ["O", 0.684, 0.3369, 0.6295], ["Sr", 0.5344, 0.3714, 0.6624], ["Sc", 0.1828, 0.4846, 0.6549], ["Sr", 0.1444, 0.1525, 0.6611], ["O", 0.3464, 0.1812, 0.9638], ["O", 0.1502, 0.3119, 0.9638], ["Sc", 0.5336, 0.9284, 0.8249], ["O", 0.4013, 0.7969, 0.8542], ["Sc", 0.8425, 0.8339, 0.657], ["Sc", 0.6493, 0.9878, 0.9369], ["O", 0.8467, 0.6747, 0.6286], ["O", 0.9926, 0.9498, 0.8001], ["O", 0.4123, 0.2533, 0.9086], ["O", 0.0027, 0.4966, 0.6295], ["Sc", 0.7685, 0.4281, 0.8224], ["O", 0.0109, 0.215, 0.8082], ["Sc", 0.5144, 0.1905, 0.9372], ["Sc", 0.1665, 0.6596, 0.9432], ["Sc", 0.3659, 0.8953, 0.8879], ["O", 0.8481, 0.9996, 0.6777], ["O", 0.6644, 0.3395, 0.9655], ["Sc", 0.8841, 0.4761, 0.7627], ["O", 0.5088, 0.1648, 0.7401], ["O", 0.5097, 0.5221, 0.6289], ["O", 0.6096, 0.8229, 0.9075], ["Sc", 0.3378, 0.8522, 0.6546], ["O", 0.8607, 0.4986, 0.6824], ["O", 0.7097, 0.0502, 0.8485], ["O", 0.0011, 0.9959, 0.9648], ["O", 0.8336, 0.6749, 0.9647], ["Sc", 0.3559, 0.0207, 0.7663], ["O", 0.9871, 0.499, 0.9639], ["O", 0.7023, 0.589, 0.9135], ["O", 0.3254, 0.9881, 0.6854], ["O", 0.6705, 0.8308, 0.6303], ["Sc", 0.1681, 0.8447, 0.7147], ["O", 0.7207, 0.3143, 0.787], ["Sc", 0.5685, 0.3433, 0.7661], ["O", 0.2037, 0.9271, 0.8817], ["O", 0.2684, 0.6979, 0.9046], ["Sc", 0.4946, 0.0219, 0.7084], ["Sc", 0.5568, 0.4322, 0.8878], ["O", 0.2564, 0.1782, 0.8405], ["Sc", 0.1488, 0.0859, 0.8808], ["O", 0.8251, 0.1688, 0.6287], ["Sc", 0.3188, 0.3351, 0.9371], ["Sc", 0.8115, 0.5016, 0.9374], ["Sc", 0.9853, 0.1419, 0.9365], ["Sc", 0.8305, 0.3244, 0.6564], ["O", 0.1666, 0.821, 0.6287], ["O", 0.5984, 0.4579, 0.8071], ["O", 0.6614, 0.8352, 0.9644], ["Sc", 0.9715, 0.7997, 0.7711], ["O", 0.7007, 0.3403, 0.9095], ["O", 0.824, 0.1436, 0.9638], ["O", 0.1584, 0.3308, 0.6279], ["O", 0.4197, 0.5115, 0.9109], ["O", 0.9869, 0.8058, 0.6842], ["Sr", 0.0671, 0.6381, 0.8687], ["Sc", 0.6207, 0.6521, 0.8243], ["Sc", 0.7142, 0.2115, 0.8802], ["O", 0.3396, 0.1828, 0.631], ["O", 0.3393, 0.4811, 0.6767], ["Sc", 0.8098, 0.6564, 0.7132], ["O", 0.1548, 0.9489, 0.7506], ["O", 0.8346, 0.7917, 0.7439], ["Sc", 0.993, 0.8305, 0.9384], ["O", 0.538, 0.0562, 0.9068], ["O", 0.1586, 0.829, 0.9636], ["O", 0.5015, 0.5453, 0.8565], ["O", 0.8184, 0.1161, 0.9068], ["Sc", 0.0237, 0.507, 0.7072], ["O", 0.4893, 0.4935, 0.965], ["Sc", 0.9978, 0.6669, 0.6539], ["O", 0.1497, 0.2315, 0.9091], ["O", 0.3539, 0.2138, 0.7835], ["O", 0.435, 0.0334, 0.8081], ["Sc", 0.588, 0.66, 0.9353]]}, "definitions": "The barrier for holes is the channel's valence edge less the insulator's, and that for electrons is the insulator's conduction edge less the channel's. By our own rule, the glass's valence edge passes over one filled level for every 20 anions, which in oxides usually puts it 0.2 to 0.7 eV under the highest, and with nitrogen can put it further. Its conduction edge passes over up to as many empty levels that are spread over fewer than ten atoms.", "run_times": ["r²SCAN and HSE06 on the channel's crystal (8 atoms): 8 s on 16 vCPUs (Intel Xeon).", "melt, quench and vibrations of the glass with PET-MAD, 6 runs (103 atoms): 1,212 to 1,484 s each on 4 vCPUs (Intel Xeon).", "r²SCAN relaxation of the glass in the DFT code, 6 runs (103 atoms): 167 to 566 s each on 16 vCPUs (AMD EPYC, Intel Xeon).", "levels of the glass in the DFT code, once with HSE06 and twice with dielectric-dependent PBE0, 6 runs (103 atoms): 235 to 528 s each on 16 vCPUs (AMD EPYC, Intel Xeon).", "melt and quench of the insulator on the channel with PET-MAD, 10 runs (278 atoms): 946 to 2,512 s each on 16 vCPUs (AMD EPYC, Intel Xeon).", "r²SCAN relaxation of the stack in the DFT code, 10 runs (374 atoms): 227 to 465 s each on 16 vCPUs (AMD EPYC, Intel Xeon)."]}